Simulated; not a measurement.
{"formula": "BAsO4", "space_group": "I-4", "property": "point defect", "of": {"defect": "Cl on O's site"}, "method": {"name": "r²SCAN supercell at one k-point, searched from several starting structures in PBEsol, relaxed in VASP, given its energies by single points in our DFT code, corrected for its size, and set against HSE06's band edges", "program": "VASP 6.6.1 for the supercells' structures, with our DFT code for their energies, our DFT code for the band edges and the permittivity, and pydefect 0.10.1 for the correction", "known_error": "Twenty donors' levels were 0.15 eV from measured ones on average, but the seven deeper than 0.1 eV were 0.4 off and the worst 1.4; formation energies were 0.5 eV off for Schottky and Frenkel pairs, nearly all in halides, and a like calculation of neutral oxygen vacancies was 0.8 eV off. All those tests but the oxygen vacancies' had VASP's energies for the supercells, and not our DFT code's. The cells weren't relaxed again in our DFT code, which would usually change the energies only slightly. A capture's relaxation and emission peak are more sensitive to that."}, "notes": ["Charges from +1 to −1 were calculated, in a supercell of 78 atoms whose images lie 10.0 Å apart. There, at one mean-value k-point, away from Γ, VASP relaxed twelve defect structures with PBEsol, and then, with r²SCAN, the best at each charge that the defect held. A relaxation stops, often at its first step in the second functional, once it is predicted to gain under 4 meV more in the first or 8 meV in the second, and that gain is counted. One that runs out of steps may have up to 50 meV left. The size correction (after Kumagai and Oba) uses a static permittivity of 5.1 to 6.0 by axis.", "The remaining notes are on the crystal's structure and ground state.", "The gap in r²SCAN is typically 20 to 30% too narrow, by our tests."], "caution": "Some of these results are doubtful; see the notes after them.", "values": {"host_band_gap_eV": 6.86, "stable_charges": [1, -1], "transition_levels": [{"charges": "+1/-1", "above_valence_band_eV": 4.28, "below_conduction_band_eV": 2.59}], "formation_energy_with_fermi_level_at_valence_band_top_eV": {"+1": -0.89, "0": 3.63, "-1": 7.66}, "formation_energy_with_fermi_level_in_mid_gap_eV": 2.54, "growth_for_these_energies": {"favours_the_defect": "most", "chemical_potentials_from_elements_at_0_K_eV": {"Cl": -1.2, "O": -1.43}, "in_equilibrium_with": ["Cl₂ gas at 1000 K and 1 bar", "solid B₂O₃ from the Materials Project", "solid As₂O₃ from the Materials Project"]}, "capture_of_a_carrier": {"charge_before": -1, "captures": "hole", "zero_phonon_line_eV": 4.03, "relaxation_energy_eV": null, "mean_phonon_energy_meV": null, "huang_rhys_factor": null, "classical_barrier_to_nonradiative_capture_eV": null, "emission_peak_if_radiative_eV": null, "emission_width_at_300_K_eV": null}}, "structure": {"cell": {"a": 4.486, "c": 6.813}, "sites": [["B", "2a", 0, 0, 0], ["As", "2c", 0, 0.5, 0.25], ["O", "8g", 0.1579, 0.2246, 0.1175]], "relaxed_in": "r²SCAN", "starting_structure": "a measured one from the Crystallography Open Database"}, "ground_state": {"method": "r²SCAN", "program": "our DFT code", "energy_above_hull_meV_per_atom": 0, "magnetic_order": "none"}, "notes_on_the_results": {"notes": ["Aligned by the mean electrostatic potential, HSE06's valence-band top lies 0.86 eV below r²SCAN's, and its conduction-band bottom 0.50 eV above r²SCAN's, whose gap is 5.50 eV with the supercell's settings. Unless it is said below, a deep level stays put while those edges move, so its depth changes by that edge's shift.", "The formation energies and levels are from single points in our DFT code with r²SCAN, at the same k-point, on the structures that VASP relaxed: the perfect cell's and the defect's at charges of +1, 0 and −1. The elements' energies are our DFT code's too, as the chemical potentials are. The structures, the spins, the orbitals that decide which states count and the relaxation that follows a capture are VASP's. So are r²SCAN's own gap and band edges above, and the energy by which the perfect crystal traps a carrier, which therefore compares only roughly with the energies here.", "The level (+1/−1) takes more than one electron at once (negative U), and there the charge 0 lies 0.24 eV higher.", "At a charge of +1, it has 1 As at 2.10 Å and 1 B at 2.36 Å, where O had 1 B at 1.47 Å and 1 As at 1.69 Å, and lies 0.5 Å off the site. At a charge of −1, it has 1 B at 1.80 Å, where O had 1 B at 1.47 Å and 1 As at 1.69 Å (of which 1 As is now 3.24 Å away), and lies 0.3 Å off the site, and one As atom has moved 1.4 Å away from the defect's site.", "At a charge of −1 the defect can capture a hole from the valence-band top, which frees 4.03 eV. The energy that the atoms then give to phonons is too sensitive to the small forces that were left on the initial structure, so it isn't given, and nor is what follows from it. Any error in HSE06's gap passes into these energies. This capture is at the level (0/−1), 4.03 eV above the valence-band top and 2.83 eV below the conduction-band bottom. That isn't among the levels above, since the state at a charge of 0 misses being stable by 0.24 eV where it comes nearest. In that state, with one unpaired electron and 77% of the atoms' spin on one As, one Cl and one O, it has 1 B at 1.93 Å and 1 As at 2.46 Å, where O had 1 B at 1.47 Å and 1 As at 1.69 Å, and lies 0.8 Å off the site. The hole is taken from its band's edge, though by this method it first traps itself in this crystal, by 0.91 eV, which would lower the zero-phonon line by as much.", "Cl₂ and O₂ are taken as no richer than at 1000 K and 1 bar, and all else is at 0 K. With the Fermi level less than 0.89 eV above the valence-band top its energy is below zero, so it would form until it had pushed the Fermi level back. The supercell's shape and volume were held, and the strain around this Cl reaches its images, so the formation energies may be too high or too low.", "Only the nearest neighbours are listed, so longer bonds may be left out. HSE06 often makes so wide a gap too narrow, by a few tenths of an eV or, in the widest, by over 2 eV, so levels may lie further from one edge or both than is given, and one just inside the true gap may be missed. The edges' error also passes into the formation energies of charged states, and of those with a shallow or localised carrier.", "The remaining notes are on the crystal's structure and ground state.", "An estimate puts this formula's other structure higher. It rests on a stored DFT result in our DFT code's r²SCAN+rVV10, shifted by a fit to the scale of our DFT code's r²SCAN. Only the shift depends on a structure that a learned potential relaxed."]}, "run_times": {"this_property": ["Our DFT code, r²SCAN single point (6 atoms, 5×5×5 k-mesh): 4 s on 4 vCPUs (Intel Xeon 6975P-C).", "Our DFT code, HSE06 single point with band energies (6 atoms, 75 k-points, bands at 2 k-points): 12 s on 16 vCPUs (Intel Xeon).", "Our DFT code, r²SCAN single point with band energies (6 atoms, 7×7×7 k-mesh, bands at 4 k-points): 6 s on 4 vCPUs (Intel Xeon).", "Our DFT code, r²SCAN DFPT Γ-point phonons, permittivity and Born charges with their ground state (6 atoms, 5×5×5 k-mesh, further k-points of its own for the field's response): 17 s on 4 vCPUs (AMD EPYC).", "pydefect, finite-size charge corrections, 12 runs: 2 to 3 s each on 4 vCPUs (AMD EPYC), summing to 27 s.", "Our DFT code, r²SCAN single point, 4 runs (78 atoms, 1 k-point): from 19 s (charged cell) to 37 s (spin-polarised) on 4 vCPUs (Intel Xeon), summing to 1.8 min.", "Its runs, timed or not, include those on the perfect crystal, and any on an element, but not those behind its hull of competing phases."]}}